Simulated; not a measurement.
{"formula": "Ca3EuBr8", "space_group": "R-3m", "property": "refractive index and optical absorption", "method": {"name": "r²SCAN+rVV10 by independent particles, moved to HSE06's gap, without excitons, local fields, phonons or spin–orbit coupling", "program": "dft", "known_error": "We have no test on magnets, and in our tests on 54 other crystals with direct gaps over 1.2 eV, it missed the refractive index measured below the gap by 3% on average."}, "notes": ["The onsets share the error of HSE06's gap. In our tests on three rock-salt chalcogenides of divalent europium, HSE06's gap was 1 to 1.5 eV narrower than the measured one, and we have no test on its other compounds.", "Coordinates of k are in the reciprocal axes of the conventional cell.", "The remaining notes are on the crystal's structure and ground state.", "r²SCAN can make the volume of a compound of divalent Eu 5% too small.", "r²SCAN puts europium's filled 4f states too high, so the real gap may be much wider than r²SCAN's.", "r²SCAN+rVV10 can choose the wrong magnetic order, or give one to a crystal that really has none."], "caution": "Some of these results are doubtful; see the notes after them.", "values": {"refractive_index_at_long_wavelengths": 1.73, "electronic_permittivity": 2.99, "refractive_index_at_589_nm": 1.76, "refractive_index_at_589_nm_by_polarisation": {"across c": 1.79, "along c": 1.72}, "birefringence_at_long_wavelengths": 0.051, "birefringence_at_589_nm": 0.067, "abbe_number": 24, "onset_of_direct_absorption_at_1_per_μm_eV": 3.12, "onset_above_band_gap_eV": 0.08, "onset_of_direct_absorption_at_10_per_μm_eV": 7.72, "direct_absorption_at_589_nm_per_μm": 0, "efficiency_of_an_ideal_solar_cell_0.5_μm_thick_by_direct_absorption_percent": 3.1}, "structure": {"cell": {"a": 4.275, "c": 74.897}, "sites": [["Ca", "3a", 0, 0, 0], ["Ca", "6c", 0, 0, 0.0826], ["Eu", "3b", 0, 0, 0.5], ["Br", "6c", 0, 0, 0.1891], ["Br", "6c", 0, 0, 0.2712], ["Br", "6c", 0, 0, 0.3538], ["Br", "6c", 0, 0, 0.4364]], "relaxed_in": "r²SCAN+rVV10", "starting_structure": "a calculated one, made by putting other elements into a structure from the Materials Project or the Crystallography Open Database and relaxing it with the learned potential PET-OMat"}, "ground_state": {"method": "r²SCAN+rVV10", "program": "dft", "energy_above_hull_meV_per_atom": 21, "magnetic_order": "ferromagnetic", "kind_of_order_is_decided_in_this_method": false}, "notes_on_the_results": {"notes": ["Every transition is moved up by 2.10 eV, which makes the least direct gap 3.12 eV, as in HSE06. The band gap in HSE06 is 3.04 eV, and without phonons nothing is absorbed between the two.", "The transition across r²SCAN+rVV10's least direct gap, at the zone-boundary point k = (0, 0.5, 1), is weak: its Kane energy 2|p|²/m is 0.22 eV, as a mean over polarisations (0.33 across c and 0.00 along c). No transition at that point up to 3.0 eV higher has a mean Kane energy of 1 eV.", "Some polarisation reaches 1 per μm at 3.12 eV, and at 3.76 eV all of them do, a spread of 0.63 eV. By axis, it is first reached at 3.12 eV across c and 3.76 eV along c.", "Up to 10 eV, the mean ε₂, smoothed by 0.1 eV, has peaks of 0.51 at 3.3 eV and 4.7 at 8.4 eV.", "Sunlight (AM1.5G) offers 1.6 mA/cm² above the band gap of 3.04 eV, of which a film 500 nm thick on a mirror, with no reflection at its front, absorbs 1.2 by direct transitions. With only the radiative loss of a perfect absorber with that gap, a film's efficiency would be 3.1%. That is as uncertain as the absorption near the edge.", "The shift exceeds the gap that it corrects, so the strength of the absorption near the edge is uncertain. Where that absorption is strong, the index is uncertain too, even at long wavelengths. In a magnet one shift for all transitions is crude, and those within an ion's own shell, which colour many such crystals, are missing. Local fields would lower the index and the absorption most for light polarised perpendicular to its layers. In our tests on four layered semiconductors, that index less the one within the layers was 0.2 to 0.6 too high, so a large birefringence may be half the real one, and a small one many times too small or of the wrong sign. r²SCAN+rVV10 misplaces the f levels of Eu, so the transitions from or to them are unreliable.", "The remaining notes are on the crystal's structure and ground state.", "The magnetic order is undecided, since the lowest states are too close to rank with confidence."]}, "run_times": {"this_property": ["HSE06 single point with band energies (12 atoms, 25 k-points, bands at 4 k-points, spin-polarised): 55 s on 16 vCPUs (Intel Xeon).", "r²SCAN+rVV10 single point with independent-particle optics (12 atoms, 200 k-points, 151 bands, k·p interpolation between the k-points, spin-polarised): 49 s on 16 vCPUs (AMD EPYC).", "r²SCAN+rVV10 single point with independent-particle optics (12 atoms, 200 k-points, 1 k-point for the optics, 47 empty bands, spin-polarised): 37 s on 16 vCPUs (Intel Xeon).", "Together these used 38 vCPU-minutes."]}}